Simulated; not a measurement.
{"material": "amorphous Sc₀.₈Hf₀.₂O₁.₃₇N₀.₁₅ on GaN", "family": "amorphous insulators on GaN and silicon carbide", "design": {"channel": "GaN", "host": "Sc", "guest": "Hf", "share": 0.2, "nitrogen": 0.1}, "what": "one periodic stack of partly crystallised Sc₀.₈Hf₀.₂O₁.₃₇N₀.₁₅ and GaN(0001), with two interfaces", "formula": "Ga120Hf9Sc36H18N128O69", "method": "Quenched from the melt with the learned potential PET-MAD, and partly relaxed in r²SCAN with the channel's inner planes held. The barriers use this stack's line-up, HSE06 edges for the channel, and dielectric-dependent PBE0 edges for the vibrating glass. The channel is two mirrored halves, whose backs are capped with hydrogen and face each other across a gap.", "check_against_measurements": {"summary": "Barriers for holes were compared with 18 photoemission values from three groups, mostly of simple oxides on GaN. A change of insulator within one group's values was 0.63 eV off, against 1.03 eV for predicting no change, but among the metal oxides alone it was hardly better than predicting no change. Barriers for electrons failed the same check (1.6 eV off, no better than no change), and oxynitrides, the interface's own dipole and the other properties are unchecked.", "properties": {"barrier for holes": {"bar": "missed, with an error in a change of 0.63 eV, where 0.5 was allowed and predicting no change gives 1.03", "least_change_taken_as_resolved": "0.65 eV"}}, "failed": {"barrier for electrons": "an error in a change of 1.63 eV, against a bar of 0.50 and 1.60 for predicting no change"}}, "known_limit": "Against 12 measured cases on GaN and SiC, ten of this method's conduction edges were within about 0.8 eV, as often high as low. MgO's was about 3 eV too low, and that of an oxide of Al and Ti 1.5 eV too high. So a change in the barrier for electrons between insulators was no better than predicting none.", "caveats": ["By our own rule, a cell is partly crystallised if its cations' strongest Bragg peak is over half a perfect crystal's. Glassy ones have 0.15 to 0.4 of it, and some lie between.", "The hybrid's gaps of these glasses can miss those of real films by about 2 eV either way. Silica's is 9.9 eV against a measured 8.9 (Afanas'ev and Stesmans, 2000), and MgO's barriers on GaN are 2.3 eV for holes and 0.1 for electrons, against a measured 1.2 and 2.8 (Supardan and colleagues, 2019)."], "quench_ps": 13.8, "partly_crystallised": true, "strongest_bragg_peak_of_the_cations": 0.565, "barriers_ev": {"electrons": 1.704, "holes": 0.179}, "r2scan_gap_at_one_k_point_ev": 1.59, "largest_force_left_ev_angstrom": 0.067, "structure_from_learned_potential": {"lattice_angstrom": [[9.567, 5.524, 0.0], [-9.567, 5.524, 0.0], [0.0, 0.0, 46.5]], "sites_fractional": [["Ga", 0.0003, 0.5011, 0.5957], ["Ga", 0.165, 0.8325, 0.6029], ["Ga", 0.9965, 0.9928, 0.6022], ["Ga", 0.1654, 0.3311, 0.6027], ["Ga", 0.3352, 0.6648, 0.6025], ["Ga", 0.3359, 0.1662, 0.6025], ["Ga", 0.5003, 0.4966, 0.6039], ["Ga", 0.6631, 0.8289, 0.6044], ["Ga", 0.4976, 0.9939, 0.6017], ["Ga", 0.6627, 0.3307, 0.6033], ["Ga", 0.8334, 0.6697, 0.6054], ["Ga", 0.8327, 0.1637, 0.6034], ["N", 0.1689, 0.6658, 0.5888], ["N", 0.3326, 0.9979, 0.5893], ["N", 0.1642, 0.1636, 0.5897], ["N", 0.3327, 0.4958, 0.5895], ["N", 0.4999, 0.8293, 0.5885], ["N", 0.5005, 0.3333, 0.5886], ["N", 0.6653, 0.664, 0.59], ["N", 0.8305, 0.997, 0.5899], ["N", 0.6671, 0.1654, 0.5897], ["N", 0.8317, 0.5002, 0.5907], ["N", 0.9972, 0.8292, 0.5884], ["N", 0.9984, 0.3318, 0.5895], ["Ga", 0.169, 0.6686, 0.5465], ["Ga", 0.3334, 0.0, 0.5474], ["Ga", 0.1664, 0.1658, 0.5476], ["Ga", 0.334, 0.4995, 0.5476], ["Ga", 0.5008, 0.8329, 0.5471], ["Ga", 0.4998, 0.3337, 0.5472], ["Ga", 0.6665, 0.6666, 0.5481], ["Ga", 0.8325, 0.9989, 0.5477], ["Ga", 0.6667, 0.1665, 0.5476], ["Ga", 0.8309, 0.5005, 0.5472], ["Ga", 0.9992, 0.8326, 0.5472], ["Ga", 0.9998, 0.3313, 0.5466], ["N", 0.0, 0.5, 0.5338], ["N", 0.1667, 0.8333, 0.5338], ["N", 0.0, 0.0, 0.5338], ["N", 0.1667, 0.3333, 0.5338], ["N", 0.3333, 0.6667, 0.5338], ["N", 0.3333, 0.1667, 0.5338], ["N", 0.5, 0.5, 0.5338], ["N", 0.6667, 0.8333, 0.5338], ["N", 0.5, 0.0, 0.5338], ["N", 0.6667, 0.3333, 0.5338], ["N", 0.8333, 0.6667, 0.5338], ["N", 0.8333, 0.1667, 0.5338], ["Ga", 0.0, 0.5, 0.4917], ["Ga", 0.1667, 0.8333, 0.4917], ["Ga", 0.0, 0.0, 0.4917], ["Ga", 0.1667, 0.3333, 0.4917], ["Ga", 0.3333, 0.6667, 0.4917], ["Ga", 0.3333, 0.1667, 0.4917], ["Ga", 0.5, 0.5, 0.4917], ["Ga", 0.6667, 0.8333, 0.4917], ["Ga", 0.5, 0.0, 0.4917], ["Ga", 0.6667, 0.3333, 0.4917], ["Ga", 0.8333, 0.6667, 0.4917], ["Ga", 0.8333, 0.1667, 0.4917], ["N", 0.1667, 0.6667, 0.4779], ["N", 0.3333, 1.0, 0.4779], ["N", 0.1667, 0.1667, 0.4779], ["N", 0.3333, 0.5, 0.4779], ["N", 0.5, 0.8333, 0.4779], ["N", 0.5, 0.3333, 0.4779], ["N", 0.6667, 0.6667, 0.4779], ["N", 0.8333, 1.0, 0.4779], ["N", 0.6667, 0.1667, 0.4779], ["N", 0.8333, 0.5, 0.4779], ["N", 0.0, 0.8333, 0.4779], ["N", 1.0, 0.3333, 0.4779], ["Ga", 0.1667, 0.6667, 0.4358], ["Ga", 0.3333, 1.0, 0.4358], ["Ga", 0.1667, 0.1667, 0.4358], ["Ga", 0.3333, 0.5, 0.4358], ["Ga", 0.5, 0.8333, 0.4358], ["Ga", 0.5, 0.3333, 0.4358], ["Ga", 0.6667, 0.6667, 0.4358], ["Ga", 0.8333, 1.0, 0.4358], ["Ga", 0.6667, 0.1667, 0.4358], ["Ga", 0.8333, 0.5, 0.4358], ["Ga", 0.0, 0.8333, 0.4358], ["Ga", 1.0, 0.3333, 0.4358], ["N", 0.0, 0.5, 0.4221], ["N", 0.1667, 0.8333, 0.4221], ["N", 0.0, 0.0, 0.4221], ["N", 0.1667, 0.3333, 0.4221], ["N", 0.3333, 0.6667, 0.4221], ["N", 0.3333, 0.1667, 0.4221], ["N", 0.5, 0.5, 0.4221], ["N", 0.6667, 0.8333, 0.4221], ["N", 0.5, 0.0, 0.4221], ["N", 0.6667, 0.3333, 0.4221], ["N", 0.8333, 0.6667, 0.4221], ["N", 0.8333, 0.1667, 0.4221], ["Ga", 0.0, 0.5, 0.38], ["Ga", 0.1667, 0.8333, 0.38], ["Ga", 0.0, 0.0, 0.38], ["Ga", 0.1667, 0.3333, 0.38], ["Ga", 0.3333, 0.6667, 0.38], ["Ga", 0.3333, 0.1667, 0.38], ["Ga", 0.5, 0.5, 0.38], ["Ga", 0.6667, 0.8333, 0.38], ["Ga", 0.5, 0.0, 0.38], ["Ga", 0.6667, 0.3333, 0.38], ["Ga", 0.8333, 0.6667, 0.38], ["Ga", 0.8333, 0.1667, 0.38], ["N", 0.1667, 0.6667, 0.3662], ["N", 0.3333, 1.0, 0.3662], ["N", 0.1667, 0.1667, 0.3662], ["N", 0.3333, 0.5, 0.3662], ["N", 0.5, 0.8333, 0.3662], ["N", 0.5, 0.3333, 0.3662], ["N", 0.6667, 0.6667, 0.3662], ["N", 0.8333, 1.0, 0.3662], ["N", 0.6667, 0.1667, 0.3662], ["N", 0.8333, 0.5, 0.3662], ["N", 0.0, 0.8333, 0.3662], ["N", 1.0, 0.3333, 0.3662], ["H", 0.3333, 1.0, 0.3443], ["H", 0.1667, 0.1667, 0.3443], ["H", 0.3333, 0.5, 0.3443], ["H", 0.5, 0.8333, 0.3443], ["H", 0.6667, 0.6667, 0.3443], ["H", 0.6667, 0.1667, 0.3443], ["H", 0.8333, 0.5, 0.3443], ["H", 0.0, 0.8333, 0.3443], ["H", 1.0, 0.3333, 0.3443], ["Ga", 0.0005, 0.5026, 0.002], ["Ga", 0.1698, 0.8361, 0.0], ["Ga", 0.0052, 0.0063, 0.0], ["Ga", 0.1675, 0.3373, 0.9965], ["Ga", 0.3343, 0.669, 0.9996], ["Ga", 0.3365, 0.1722, 0.9981], ["Ga", 0.5056, 0.503, 0.9958], ["Ga", 0.6667, 0.8353, 0.0078], ["Ga", 0.5009, 0.0073, 0.0013], ["Ga", 0.6661, 0.3333, 0.9994], ["Ga", 0.8403, 0.6722, 0.9989], ["Ga", 0.8323, 0.1715, 0.0004], ["N", 0.1692, 0.6692, 0.0143], ["N", 0.3325, 0.0047, 0.0136], ["N", 0.1702, 0.1734, 0.0129], ["N", 0.3367, 0.5025, 0.012], ["N", 0.5001, 0.8371, 0.0143], ["N", 0.501, 0.3371, 0.0132], ["N", 0.6713, 0.6695, 0.0129], ["N", 0.8351, 0.0039, 0.0135], ["N", 0.6675, 0.1693, 0.015], ["N", 0.8318, 0.5028, 0.0135], ["N", 0.0041, 0.8388, 0.0137], ["N", 0.0022, 0.3352, 0.0137], ["Ga", 0.1673, 0.6672, 0.0561], ["Ga", 0.3326, 0.0012, 0.0557], ["Ga", 0.1684, 0.1687, 0.0551], ["Ga", 0.3338, 0.4994, 0.0544], ["Ga", 0.4979, 0.8335, 0.0569], ["Ga", 0.4998, 0.3336, 0.055], ["Ga", 0.6667, 0.6639, 0.056], ["Ga", 0.8357, 0.0024, 0.0566], ["Ga", 0.667, 0.1676, 0.0563], ["Ga", 0.8325, 0.4998, 0.0557], ["Ga", 0.0007, 0.8339, 0.0556], ["Ga", 0.0015, 0.3337, 0.0557], ["N", 0.0, 0.5, 0.0696], ["N", 0.1667, 0.8333, 0.0696], ["N", 0.0, 0.0, 0.0696], ["N", 0.1667, 0.3333, 0.0696], ["N", 0.3333, 0.6667, 0.0696], ["N", 0.3333, 0.1667, 0.0696], ["N", 0.5, 0.5, 0.0696], ["N", 0.6667, 0.8333, 0.0696], ["N", 0.5, 0.0, 0.0696], ["N", 0.6667, 0.3333, 0.0696], ["N", 0.8333, 0.6667, 0.0696], ["N", 0.8333, 0.1667, 0.0696], ["Ga", 0.0, 0.5, 0.1117], ["Ga", 0.1667, 0.8333, 0.1117], ["Ga", 0.0, 0.0, 0.1117], ["Ga", 0.1667, 0.3333, 0.1117], ["Ga", 0.3333, 0.6667, 0.1117], ["Ga", 0.3333, 0.1667, 0.1117], ["Ga", 0.5, 0.5, 0.1117], ["Ga", 0.6667, 0.8333, 0.1117], ["Ga", 0.5, 0.0, 0.1117], ["Ga", 0.6667, 0.3333, 0.1117], ["Ga", 0.8333, 0.6667, 0.1117], ["Ga", 0.8333, 0.1667, 0.1117], ["N", 0.1667, 0.6667, 0.1255], ["N", 0.3333, 1.0, 0.1255], ["N", 0.1667, 0.1667, 0.1255], ["N", 0.3333, 0.5, 0.1255], ["N", 0.5, 0.8333, 0.1255], ["N", 0.5, 0.3333, 0.1255], ["N", 0.6667, 0.6667, 0.1255], ["N", 0.8333, 1.0, 0.1255], ["N", 0.6667, 0.1667, 0.1255], ["N", 0.8333, 0.5, 0.1255], ["N", 0.0, 0.8333, 0.1255], ["N", 1.0, 0.3333, 0.1255], ["Ga", 0.1667, 0.6667, 0.1676], ["Ga", 0.3333, 1.0, 0.1676], ["Ga", 0.1667, 0.1667, 0.1676], ["Ga", 0.3333, 0.5, 0.1676], ["Ga", 0.5, 0.8333, 0.1676], ["Ga", 0.5, 0.3333, 0.1676], ["Ga", 0.6667, 0.6667, 0.1676], ["Ga", 0.8333, 1.0, 0.1676], ["Ga", 0.6667, 0.1667, 0.1676], ["Ga", 0.8333, 0.5, 0.1676], ["Ga", 0.0, 0.8333, 0.1676], ["Ga", 1.0, 0.3333, 0.1676], ["N", 0.0, 0.5, 0.1813], ["N", 0.1667, 0.8333, 0.1813], ["N", 0.0, 0.0, 0.1813], ["N", 0.1667, 0.3333, 0.1813], ["N", 0.3333, 0.6667, 0.1813], ["N", 0.3333, 0.1667, 0.1813], ["N", 0.5, 0.5, 0.1813], ["N", 0.6667, 0.8333, 0.1813], ["N", 0.5, 0.0, 0.1813], ["N", 0.6667, 0.3333, 0.1813], ["N", 0.8333, 0.6667, 0.1813], ["N", 0.8333, 0.1667, 0.1813], ["Ga", 0.0, 0.5, 0.2234], ["Ga", 0.1667, 0.8333, 0.2234], ["Ga", 0.0, 0.0, 0.2234], ["Ga", 0.1667, 0.3333, 0.2234], ["Ga", 0.3333, 0.6667, 0.2234], ["Ga", 0.3333, 0.1667, 0.2234], ["Ga", 0.5, 0.5, 0.2234], ["Ga", 0.6667, 0.8333, 0.2234], ["Ga", 0.5, 0.0, 0.2234], ["Ga", 0.6667, 0.3333, 0.2234], ["Ga", 0.8333, 0.6667, 0.2234], ["Ga", 0.8333, 0.1667, 0.2234], ["N", 0.1667, 0.6667, 0.2372], ["N", 0.3333, 1.0, 0.2372], ["N", 0.1667, 0.1667, 0.2372], ["N", 0.3333, 0.5, 0.2372], ["N", 0.5, 0.8333, 0.2372], ["N", 0.5, 0.3333, 0.2372], ["N", 0.6667, 0.6667, 0.2372], ["N", 0.8333, 1.0, 0.2372], ["N", 0.6667, 0.1667, 0.2372], ["N", 0.8333, 0.5, 0.2372], ["N", 0.0, 0.8333, 0.2372], ["N", 1.0, 0.3333, 0.2372], ["H", 0.3333, 1.0, 0.2591], ["H", 0.1667, 0.1667, 0.2591], ["H", 0.3333, 0.5, 0.2591], ["H", 0.5, 0.8333, 0.2591], ["H", 0.6667, 0.6667, 0.2591], ["H", 0.6667, 0.1667, 0.2591], ["H", 0.8333, 0.5, 0.2591], ["H", 0.0, 0.8333, 0.2591], ["H", 1.0, 0.3333, 0.2591], ["O", 0.6483, 0.2859, 0.9059], ["N", 0.5211, 0.508, 0.9556], ["O", 0.6543, 0.4863, 0.6925], ["O", 0.3467, 0.6606, 0.6416], ["Sc", 0.9055, 0.0686, 0.8842], ["N", 0.5798, 0.1532, 0.8343], ["Sc", 0.3274, 0.4931, 0.6652], ["Sc", 0.833, 0.99, 0.6678], ["O", 0.3371, 0.3561, 0.9092], ["O", 0.0061, 0.5046, 0.9058], ["O", 0.9227, 0.7224, 0.9065], ["O", 0.8382, 0.1687, 0.6437], ["O", 0.9043, 0.8161, 0.8571], ["O", 0.1757, 0.4819, 0.6952], ["Sc", 0.7483, 0.1247, 0.8265], ["O", 0.7577, 0.8523, 0.9047], ["Sc", 0.1619, 0.1488, 0.6613], ["Sc", 0.0165, 0.8338, 0.7635], ["O", 0.3401, 0.1859, 0.6415], ["N", 0.0081, 0.1437, 0.6895], ["O", 0.6445, 0.3028, 0.9607], ["O", 0.171, 0.0057, 0.691], ["O", 0.9131, 0.3013, 0.7925], ["Sc", 0.2022, 0.6439, 0.8797], ["Sc", 0.1784, 0.1791, 0.9357], ["O", 0.15, 0.3022, 0.744], ["O", 0.3361, 0.184, 0.9572], ["Sc", 0.8244, 0.3608, 0.8839], ["Hf", 0.8106, 0.465, 0.7087], ["Sc", 0.1503, 0.148, 0.7219], ["O", 0.8152, 0.7199, 0.7512], ["O", 0.959, 0.5127, 0.7406], ["O", 0.9787, 0.6305, 0.6916], ["Sc", 0.6527, 0.1538, 0.6605], ["O", 0.1539, 0.33, 0.6429], ["O", 0.4937, 0.0086, 0.962], ["Sc", 0.8352, 0.8908, 0.8227], ["O", 0.8666, 0.2089, 0.9056], ["O", 0.4996, 0.4908, 0.6443], ["Hf", 0.49, 0.2896, 0.762], ["Sc", 0.5162, 0.3404, 0.9369], ["O", 0.8782, 0.286, 0.8497], ["N", 0.3469, 0.8366, 0.8015], ["O", 0.6546, 0.9975, 0.6893], ["O", 0.1795, 0.8155, 0.9605], ["O", 0.8043, 0.0894, 0.7421], ["O", 0.3493, 0.6233, 0.902], ["Hf", 0.4694, 0.8187, 0.6706], ["O", 0.3317, 0.1513, 0.7388], ["O", 0.9936, 0.5046, 0.962], ["O", 0.3525, 0.6848, 0.9599], ["O", 0.8044, 0.8306, 0.6945], ["Sc", 0.3535, 0.5151, 0.9394], ["O", 0.9921, 0.862, 0.8041], ["Hf", 0.0238, 0.665, 0.9364], ["O", 0.4811, 0.651, 0.6896], ["Sc", 0.0927, 0.8715, 0.8786], ["Sc", 0.0626, 0.3242, 0.8325], ["O", 0.1923, 0.7917, 0.9068], ["O", 0.5458, 0.9479, 0.9129], ["Sc", 0.0123, 0.8038, 0.668], ["Sc", 0.9839, 0.3413, 0.9398], ["O", 0.6042, 0.7833, 0.7594], ["O", 0.6413, 0.3114, 0.6424], ["O", 0.0725, 0.177, 0.8572], ["Sc", 0.6416, 0.6341, 0.7743], ["O", 0.0518, 0.0152, 0.9052], ["Sc", 0.5599, 0.825, 0.884], ["O", 0.9922, 0.9843, 0.6422], ["O", 0.6606, 0.8238, 0.6444], ["N", 0.2084, 0.519, 0.8451], ["N", 0.1591, 0.3416, 0.9547], ["O", 0.8828, 0.7025, 0.9597], ["O", 0.0917, 0.7129, 0.8495], ["O", 0.5143, 0.1517, 0.6923], ["O", 0.4854, 0.9932, 0.7418], ["O", 0.4104, 0.2208, 0.8009], ["Sc", 0.4329, 0.8145, 0.7642], ["O", 0.8258, 0.0329, 0.7994], ["Sc", 0.7906, 0.8916, 0.7351], ["Sc", 0.7471, 0.6748, 0.8811], ["O", 0.3182, 0.3238, 0.6909], ["Sc", 0.367, 0.8471, 0.9377], ["Hf", 0.3926, 0.966, 0.8359], ["O", 0.4078, 0.3445, 0.8477], ["Sc", 0.0043, 0.309, 0.6766], ["N", 0.3162, 0.8159, 0.6933], ["Hf", 0.3222, 0.9815, 0.713], ["Sc", 0.1793, 0.6568, 0.8167], ["Sc", 0.2358, 0.177, 0.8297], ["Hf", 0.6681, 0.1319, 0.7247], ["O", 0.1691, 0.8315, 0.7394], ["O", 0.7174, 0.6903, 0.8136], ["O", 0.7399, 0.972, 0.8546], ["Sc", 0.491, 0.3157, 0.6705], ["O", 0.4758, 0.4593, 0.7548], ["O", 0.3965, 0.8294, 0.8624], ["Sc", 0.9813, 0.1733, 0.772], ["O", 0.5585, 0.6377, 0.8715], ["O", 0.0087, 0.0216, 0.9605], ["O", 0.2903, 0.632, 0.7467], ["Sc", 0.3642, 0.4762, 0.8726], ["Hf", 0.5762, 0.3361, 0.8322], ["Sc", 0.8991, 0.865, 0.9334], ["O", 0.1365, 0.8078, 0.6405], ["O", 0.8275, 0.682, 0.6446], ["Sc", 0.9003, 0.6679, 0.8267], ["O", 0.5086, 0.9783, 0.6407], ["N", 0.6828, 0.3127, 0.7444], ["Sc", 0.6552, 0.1415, 0.9351], ["O", 0.8124, 0.2965, 0.6926], ["O", 0.9867, 0.6016, 0.7967], ["O", 0.6797, 0.4337, 0.795], ["O", 0.2447, 0.0121, 0.8497], ["O", 0.1323, 0.2344, 0.8027], ["Hf", 0.8489, 0.4223, 0.7756], ["Sc", 0.3096, 0.4752, 0.7301], ["Sc", 0.1552, 0.6538, 0.7166], ["O", 0.8227, 0.1832, 0.961], ["O", 0.7501, 0.4975, 0.856], ["O", 0.9992, 0.003, 0.7494], ["Sc", 0.6634, 0.6572, 0.6704]]}, "structure_after_r2scan": {"lattice_angstrom": [[9.567, 5.524, 0.0], [-9.567, 5.524, 0.0], [0.0, 0.0, 46.5]], "sites_fractional": [["Ga", 0.0002, 0.5032, 0.5962], ["Ga", 0.1648, 0.8353, 0.6037], ["Ga", 0.9971, 0.9958, 0.6026], ["Ga", 0.1654, 0.3336, 0.6032], ["Ga", 0.3355, 0.6681, 0.6031], ["Ga", 0.336, 0.1688, 0.603], ["Ga", 0.5008, 0.4994, 0.6044], ["Ga", 0.6632, 0.8315, 0.6048], ["Ga", 0.4977, 0.9966, 0.6026], ["Ga", 0.6625, 0.3328, 0.6036], ["Ga", 0.8332, 0.6722, 0.6056], ["Ga", 0.8326, 0.1667, 0.6039], ["N", 0.1688, 0.6685, 0.5893], ["N", 0.3332, 0.0006, 0.5896], ["N", 0.1647, 0.1663, 0.5898], ["N", 0.333, 0.499, 0.59], ["N", 0.5001, 0.8323, 0.5888], ["N", 0.5005, 0.3358, 0.5888], ["N", 0.6654, 0.6667, 0.5902], ["N", 0.8307, 0.9997, 0.5901], ["N", 0.6667, 0.1674, 0.5898], ["N", 0.8315, 0.5023, 0.5907], ["N", 0.9974, 0.8317, 0.5887], ["N", 0.9986, 0.334, 0.5895], ["Ga", 0.1692, 0.6691, 0.5469], ["Ga", 0.3335, 0.0004, 0.5478], ["Ga", 0.1665, 0.1662, 0.5478], ["Ga", 0.3341, 0.5, 0.548], ["Ga", 0.5009, 0.8335, 0.5475], ["Ga", 0.4998, 0.334, 0.5475], ["Ga", 0.6664, 0.6669, 0.5483], ["Ga", 0.8324, 0.9992, 0.5481], ["Ga", 0.6665, 0.1666, 0.5479], ["Ga", 0.8308, 0.5008, 0.5474], ["Ga", 0.9992, 0.8329, 0.5475], ["Ga", 0.9998, 0.3316, 0.5468], ["N", 0.0, 0.5, 0.5338], ["N", 0.1667, 0.8333, 0.5338], ["N", 0.0, 0.0, 0.5338], ["N", 0.1667, 0.3333, 0.5338], ["N", 0.3333, 0.6667, 0.5338], ["N", 0.3333, 0.1667, 0.5338], ["N", 0.5, 0.5, 0.5338], ["N", 0.6667, 0.8333, 0.5338], ["N", 0.5, 0.0, 0.5338], ["N", 0.6667, 0.3333, 0.5338], ["N", 0.8333, 0.6667, 0.5338], ["N", 0.8333, 0.1667, 0.5338], ["Ga", 0.0, 0.5, 0.4917], ["Ga", 0.1667, 0.8333, 0.4917], ["Ga", 0.0, 0.0, 0.4917], ["Ga", 0.1667, 0.3333, 0.4917], ["Ga", 0.3333, 0.6667, 0.4917], ["Ga", 0.3333, 0.1667, 0.4917], ["Ga", 0.5, 0.5, 0.4917], ["Ga", 0.6667, 0.8333, 0.4917], ["Ga", 0.5, 0.0, 0.4917], ["Ga", 0.6667, 0.3333, 0.4917], ["Ga", 0.8333, 0.6667, 0.4917], ["Ga", 0.8333, 0.1667, 0.4917], ["N", 0.1667, 0.6667, 0.4779], ["N", 0.3333, 1.0, 0.4779], ["N", 0.1667, 0.1667, 0.4779], ["N", 0.3333, 0.5, 0.4779], ["N", 0.5, 0.8333, 0.4779], ["N", 0.5, 0.3333, 0.4779], ["N", 0.6667, 0.6667, 0.4779], ["N", 0.8333, 1.0, 0.4779], ["N", 0.6667, 0.1667, 0.4779], ["N", 0.8333, 0.5, 0.4779], ["N", 0.0, 0.8333, 0.4779], ["N", 1.0, 0.3333, 0.4779], ["Ga", 0.1667, 0.6667, 0.4358], ["Ga", 0.3333, 1.0, 0.4358], ["Ga", 0.1667, 0.1667, 0.4358], ["Ga", 0.3333, 0.5, 0.4358], ["Ga", 0.5, 0.8333, 0.4358], ["Ga", 0.5, 0.3333, 0.4358], ["Ga", 0.6667, 0.6667, 0.4358], ["Ga", 0.8333, 1.0, 0.4358], ["Ga", 0.6667, 0.1667, 0.4358], ["Ga", 0.8333, 0.5, 0.4358], ["Ga", 0.0, 0.8333, 0.4358], ["Ga", 1.0, 0.3333, 0.4358], ["N", 0.0, 0.5, 0.4221], ["N", 0.1667, 0.8333, 0.4221], ["N", 0.0, 0.0, 0.4221], ["N", 0.1667, 0.3333, 0.4221], ["N", 0.3333, 0.6667, 0.4221], ["N", 0.3333, 0.1667, 0.4221], ["N", 0.5, 0.5, 0.4221], ["N", 0.6667, 0.8333, 0.4221], ["N", 0.5, 0.0, 0.4221], ["N", 0.6667, 0.3333, 0.4221], ["N", 0.8333, 0.6667, 0.4221], ["N", 0.8333, 0.1667, 0.4221], ["Ga", 0.0, 0.5, 0.38], ["Ga", 0.1667, 0.8333, 0.38], ["Ga", 0.0, 0.0, 0.38], ["Ga", 0.1667, 0.3333, 0.38], ["Ga", 0.3333, 0.6667, 0.38], ["Ga", 0.3333, 0.1667, 0.38], ["Ga", 0.5, 0.5, 0.38], ["Ga", 0.6667, 0.8333, 0.38], ["Ga", 0.5, 0.0, 0.38], ["Ga", 0.6667, 0.3333, 0.38], ["Ga", 0.8333, 0.6667, 0.38], ["Ga", 0.8333, 0.1667, 0.38], ["N", 0.1667, 0.6667, 0.3662], ["N", 0.3333, 1.0, 0.3662], ["N", 0.1667, 0.1667, 0.3662], ["N", 0.3333, 0.5, 0.3662], ["N", 0.5, 0.8333, 0.3662], ["N", 0.5, 0.3333, 0.3662], ["N", 0.6667, 0.6667, 0.3662], ["N", 0.8333, 1.0, 0.3662], ["N", 0.6667, 0.1667, 0.3662], ["N", 0.8333, 0.5, 0.3662], ["N", 0.0, 0.8333, 0.3662], ["N", 1.0, 0.3333, 0.3662], ["H", 0.3333, 1.0, 0.3443], ["H", 0.1667, 0.1667, 0.3443], ["H", 0.3333, 0.5, 0.3443], ["H", 0.5, 0.8333, 0.3443], ["H", 0.6667, 0.6667, 0.3443], ["H", 0.6667, 0.1667, 0.3443], ["H", 0.8333, 0.5, 0.3443], ["H", 0.0, 0.8333, 0.3443], ["H", 1.0, 0.3333, 0.3443], ["Ga", 0.9997, 0.4984, 0.0022], ["Ga", 0.169, 0.8317, 0.9999], ["Ga", 0.0048, 0.0024, 0.0004], ["Ga", 0.1659, 0.3326, 0.9966], ["Ga", 0.3331, 0.6643, 0.9998], ["Ga", 0.3354, 0.1682, 0.9986], ["Ga", 0.5047, 0.4986, 0.9962], ["Ga", 0.6661, 0.8325, 0.0075], ["Ga", 0.4996, 0.0035, 0.001], ["Ga", 0.6645, 0.3289, 0.9995], ["Ga", 0.8406, 0.6681, 0.9994], ["Ga", 0.8311, 0.1678, 0.0005], ["N", 0.1684, 0.6653, 0.0145], ["N", 0.3317, 0.0009, 0.0137], ["N", 0.1696, 0.1698, 0.0132], ["N", 0.3357, 0.4985, 0.0124], ["N", 0.4992, 0.8336, 0.0142], ["N", 0.5002, 0.3331, 0.0136], ["N", 0.6712, 0.6669, 0.013], ["N", 0.8348, 0.001, 0.0137], ["N", 0.6663, 0.1652, 0.0151], ["N", 0.8311, 0.4984, 0.0137], ["N", 0.0042, 0.8354, 0.0141], ["N", 0.0009, 0.3312, 0.0139], ["Ga", 0.1671, 0.6668, 0.056], ["Ga", 0.3324, 0.0008, 0.0555], ["Ga", 0.1683, 0.1685, 0.0551], ["Ga", 0.3334, 0.4987, 0.0544], ["Ga", 0.4978, 0.8333, 0.0566], ["Ga", 0.4996, 0.3331, 0.0551], ["Ga", 0.6667, 0.6637, 0.0559], ["Ga", 0.8355, 0.0022, 0.0564], ["Ga", 0.6667, 0.1671, 0.0562], ["Ga", 0.8323, 0.4992, 0.0556], ["Ga", 0.001, 0.8336, 0.0556], ["Ga", 0.0013, 0.3332, 0.0556], ["N", 0.0, 0.5, 0.0696], ["N", 0.1667, 0.8333, 0.0696], ["N", 0.0, 0.0, 0.0696], ["N", 0.1667, 0.3333, 0.0696], ["N", 0.3333, 0.6667, 0.0696], ["N", 0.3333, 0.1667, 0.0696], ["N", 0.5, 0.5, 0.0696], ["N", 0.6667, 0.8333, 0.0696], ["N", 0.5, 0.0, 0.0696], ["N", 0.6667, 0.3333, 0.0696], ["N", 0.8333, 0.6667, 0.0696], ["N", 0.8333, 0.1667, 0.0696], ["Ga", 0.0, 0.5, 0.1117], ["Ga", 0.1667, 0.8333, 0.1117], ["Ga", 0.0, 0.0, 0.1117], ["Ga", 0.1667, 0.3333, 0.1117], ["Ga", 0.3333, 0.6667, 0.1117], ["Ga", 0.3333, 0.1667, 0.1117], ["Ga", 0.5, 0.5, 0.1117], ["Ga", 0.6667, 0.8333, 0.1117], ["Ga", 0.5, 0.0, 0.1117], ["Ga", 0.6667, 0.3333, 0.1117], ["Ga", 0.8333, 0.6667, 0.1117], ["Ga", 0.8333, 0.1667, 0.1117], ["N", 0.1667, 0.6667, 0.1255], ["N", 0.3333, 1.0, 0.1255], ["N", 0.1667, 0.1667, 0.1255], ["N", 0.3333, 0.5, 0.1255], ["N", 0.5, 0.8333, 0.1255], ["N", 0.5, 0.3333, 0.1255], ["N", 0.6667, 0.6667, 0.1255], ["N", 0.8333, 1.0, 0.1255], ["N", 0.6667, 0.1667, 0.1255], ["N", 0.8333, 0.5, 0.1255], ["N", 0.0, 0.8333, 0.1255], ["N", 1.0, 0.3333, 0.1255], ["Ga", 0.1667, 0.6667, 0.1676], ["Ga", 0.3333, 1.0, 0.1676], ["Ga", 0.1667, 0.1667, 0.1676], ["Ga", 0.3333, 0.5, 0.1676], ["Ga", 0.5, 0.8333, 0.1676], ["Ga", 0.5, 0.3333, 0.1676], ["Ga", 0.6667, 0.6667, 0.1676], ["Ga", 0.8333, 1.0, 0.1676], ["Ga", 0.6667, 0.1667, 0.1676], ["Ga", 0.8333, 0.5, 0.1676], ["Ga", 0.0, 0.8333, 0.1676], ["Ga", 1.0, 0.3333, 0.1676], ["N", 0.0, 0.5, 0.1813], ["N", 0.1667, 0.8333, 0.1813], ["N", 0.0, 0.0, 0.1813], ["N", 0.1667, 0.3333, 0.1813], ["N", 0.3333, 0.6667, 0.1813], ["N", 0.3333, 0.1667, 0.1813], ["N", 0.5, 0.5, 0.1813], ["N", 0.6667, 0.8333, 0.1813], ["N", 0.5, 0.0, 0.1813], ["N", 0.6667, 0.3333, 0.1813], ["N", 0.8333, 0.6667, 0.1813], ["N", 0.8333, 0.1667, 0.1813], ["Ga", 0.0, 0.5, 0.2234], ["Ga", 0.1667, 0.8333, 0.2234], ["Ga", 0.0, 0.0, 0.2234], ["Ga", 0.1667, 0.3333, 0.2234], ["Ga", 0.3333, 0.6667, 0.2234], ["Ga", 0.3333, 0.1667, 0.2234], ["Ga", 0.5, 0.5, 0.2234], ["Ga", 0.6667, 0.8333, 0.2234], ["Ga", 0.5, 0.0, 0.2234], ["Ga", 0.6667, 0.3333, 0.2234], ["Ga", 0.8333, 0.6667, 0.2234], ["Ga", 0.8333, 0.1667, 0.2234], ["N", 0.1667, 0.6667, 0.2372], ["N", 0.3333, 1.0, 0.2372], ["N", 0.1667, 0.1667, 0.2372], ["N", 0.3333, 0.5, 0.2372], ["N", 0.5, 0.8333, 0.2372], ["N", 0.5, 0.3333, 0.2372], ["N", 0.6667, 0.6667, 0.2372], ["N", 0.8333, 1.0, 0.2372], ["N", 0.6667, 0.1667, 0.2372], ["N", 0.8333, 0.5, 0.2372], ["N", 0.0, 0.8333, 0.2372], ["N", 1.0, 0.3333, 0.2372], ["H", 0.3333, 1.0, 0.2591], ["H", 0.1667, 0.1667, 0.2591], ["H", 0.3333, 0.5, 0.2591], ["H", 0.5, 0.8333, 0.2591], ["H", 0.6667, 0.6667, 0.2591], ["H", 0.6667, 0.1667, 0.2591], ["H", 0.8333, 0.5, 0.2591], ["H", 0.0, 0.8333, 0.2591], ["H", 1.0, 0.3333, 0.2591], ["O", 0.6479, 0.2724, 0.9066], ["N", 0.5167, 0.497, 0.9562], ["O", 0.656, 0.4946, 0.6929], ["O", 0.3487, 0.6699, 0.6422], ["Sc", 0.893, 0.0432, 0.8864], ["N", 0.5549, 0.1259, 0.8348], ["Sc", 0.3273, 0.4999, 0.6652], ["Sc", 0.8349, 0.9984, 0.6674], ["O", 0.3341, 0.3421, 0.9102], ["O", 0.0038, 0.4924, 0.9066], ["O", 0.9198, 0.7087, 0.9072], ["O", 0.8396, 0.1761, 0.644], ["O", 0.9018, 0.7962, 0.8562], ["O", 0.178, 0.4919, 0.6947], ["Sc", 0.7258, 0.0987, 0.8322], ["O", 0.7563, 0.8373, 0.9063], ["Sc", 0.1642, 0.1559, 0.6619], ["Sc", 0.0267, 0.8474, 0.7673], ["O", 0.3413, 0.1933, 0.6417], ["N", 0.0074, 0.1512, 0.6903], ["O", 0.6385, 0.2927, 0.9613], ["O", 0.1733, 0.0149, 0.6914], ["O", 0.9853, 0.3759, 0.7925], ["Sc", 0.1988, 0.626, 0.8792], ["Sc", 0.1774, 0.1688, 0.9357], ["O", 0.1642, 0.3185, 0.7439], ["O", 0.3333, 0.1752, 0.9581], ["Sc", 0.8228, 0.3551, 0.8842], ["Hf", 0.8152, 0.4758, 0.7086], ["Sc", 0.1554, 0.1592, 0.7223], ["O", 0.8282, 0.7477, 0.7502], ["O", 0.9661, 0.5307, 0.7398], ["O", 0.9821, 0.6404, 0.6909], ["Sc", 0.655, 0.1618, 0.6617], ["O", 0.1546, 0.336, 0.6431], ["O", 0.4896, 0.9982, 0.9621], ["Sc", 0.8877, 0.9331, 0.8245], ["O", 0.8692, 0.1979, 0.9052], ["O", 0.5011, 0.4984, 0.6445], ["Hf", 0.4975, 0.3052, 0.7608], ["Sc", 0.5119, 0.33, 0.9371], ["O", 0.8614, 0.2795, 0.8483], ["N", 0.331, 0.8062, 0.802], ["O", 0.6593, 0.006, 0.6907], ["O", 0.178, 0.8059, 0.9608], ["O", 0.8128, 0.1131, 0.7447], ["O", 0.351, 0.6114, 0.9022], ["Hf", 0.4735, 0.8266, 0.6715], ["O", 0.3406, 0.1698, 0.7379], ["O", 0.9926, 0.4942, 0.9626], ["O", 0.35, 0.674, 0.9603], ["O", 0.8107, 0.8401, 0.6936], ["Sc", 0.3503, 0.5039, 0.9391], ["O", 0.0609, 0.9544, 0.8043], ["Hf", 0.0239, 0.6537, 0.9365], ["O", 0.4817, 0.6553, 0.6903], ["Sc", 0.0877, 0.8521, 0.878], ["Sc", 0.0481, 0.3026, 0.8324], ["O", 0.1902, 0.7777, 0.907], ["O", 0.5474, 0.9334, 0.914], ["Sc", 0.0121, 0.8135, 0.6685], ["Sc", 0.9814, 0.3315, 0.9394], ["O", 0.6138, 0.8083, 0.7585], ["O", 0.6436, 0.3179, 0.6427], ["O", 0.0287, 0.1169, 0.8522], ["Sc", 0.6552, 0.6648, 0.7728], ["O", 0.0481, 0.0017, 0.9058], ["Sc", 0.5525, 0.8043, 0.8847], ["O", 0.9941, 0.9925, 0.6424], ["O", 0.6612, 0.8299, 0.6447], ["N", 0.201, 0.4924, 0.8473], ["N", 0.1561, 0.3313, 0.9552], ["O", 0.8841, 0.6923, 0.9606], ["O", 0.087, 0.6877, 0.849], ["O", 0.5189, 0.1636, 0.693], ["O", 0.4891, 0.0118, 0.7441], ["O", 0.4203, 0.2298, 0.7991], ["Sc", 0.4288, 0.8208, 0.7637], ["O", 0.8522, 0.0771, 0.8042], ["Sc", 0.8061, 0.9157, 0.7341], ["Sc", 0.7458, 0.6644, 0.8824], ["O", 0.3208, 0.3321, 0.6904], ["Sc", 0.3651, 0.8352, 0.9373], ["Hf", 0.3733, 0.9357, 0.8367], ["O", 0.3944, 0.3157, 0.849], ["Sc", 0.0057, 0.3177, 0.6771], ["N", 0.3266, 0.8278, 0.6957], ["Hf", 0.3256, 0.9926, 0.714], ["Sc", 0.1583, 0.624, 0.8144], ["Sc", 0.2189, 0.1444, 0.8246], ["Hf", 0.6721, 0.1441, 0.7263], ["O", 0.1728, 0.8472, 0.7405], ["O", 0.766, 0.7297, 0.8089], ["O", 0.7289, 0.9508, 0.8571], ["Sc", 0.4931, 0.324, 0.6707], ["O", 0.4914, 0.4803, 0.7552], ["O", 0.3933, 0.8124, 0.8637], ["Sc", 0.9995, 0.2002, 0.7719], ["O", 0.5574, 0.6216, 0.8709], ["O", 0.0084, 0.0125, 0.9612], ["O", 0.2922, 0.6381, 0.7461], ["Sc", 0.3616, 0.4583, 0.8718], ["Hf", 0.5624, 0.313, 0.8333], ["Sc", 0.902, 0.8536, 0.9343], ["O", 0.1413, 0.8209, 0.6414], ["O", 0.8284, 0.6886, 0.6446], ["Sc", 0.8654, 0.6341, 0.8273], ["O", 0.5121, 0.9859, 0.6416], ["N", 0.6928, 0.3302, 0.7454], ["Sc", 0.6516, 0.1286, 0.9351], ["O", 0.8158, 0.3061, 0.693], ["O", 0.9847, 0.6388, 0.7933], ["O", 0.706, 0.4419, 0.8014], ["O", 0.2378, 0.9921, 0.8513], ["O", 0.1457, 0.2469, 0.8027], ["Hf", 0.8656, 0.4433, 0.7757], ["Sc", 0.3236, 0.4914, 0.7297], ["Sc", 0.1584, 0.662, 0.7164], ["O", 0.8202, 0.1751, 0.9613], ["O", 0.7401, 0.4849, 0.8591], ["O", 0.0065, 0.023, 0.7499], ["Sc", 0.6659, 0.6645, 0.6709]]}, "definitions": "The barrier for holes is the channel's valence edge less the insulator's, and that for electrons is the insulator's conduction edge less the channel's. By our own rule, the glass's valence edge passes over one filled level for every 20 anions, which in oxides usually puts it 0.2 to 0.7 eV under the highest, and with nitrogen can put it further. Its conduction edge passes over up to as many empty levels that are spread over fewer than ten atoms.", "run_times": ["r²SCAN and HSE06 on the channel's crystal (4 atoms): 11 s on 16 vCPUs (Intel Xeon).", "melt, quench and vibrations of the glass with PET-MAD, 6 runs (101 atoms): 1,634 to 2,618 s each on 4 vCPUs (AMD EPYC).", "r²SCAN relaxation of the glass in the DFT code, 6 runs (101 atoms): 165 to 549 s each on 16 vCPUs (Intel Xeon).", "levels of the glass in the DFT code, once with HSE06 and twice with dielectric-dependent PBE0, 6 runs (101 atoms): 316 to 961 s each on 16 vCPUs (Intel Xeon).", "melt and quench of the insulator on the channel with PET-MAD, 10 runs (290 atoms): 712 to 1,581 s each on 16 vCPUs (AMD EPYC, Intel Xeon).", "r²SCAN relaxation of the stack in the DFT code, 10 runs (380 atoms): 387 to 1,246 s each on 16 vCPUs (Intel Xeon)."]}